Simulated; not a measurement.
{"formula": "Hf6FeP2", "space_group": "P-62m", "property": "relaxed structure and formation energy", "method": {"name": "r²SCAN", "program": "dft", "known_error": "On magnetic metals in our tests, it missed measured formation enthalpies by 0.08 eV per atom and volumes by 2% on average. Its competing phases and elements may have used any of our builds. Put on one zero, their energies agreed within 0.13 meV per atom in nine of ten, but about one magnetic run in fifty ended in another state."}, "notes": ["A learned potential took the relaxation's first steps, and DFT finished it. No distortion of lower symmetry was looked for, except any that an order of spins or orbitals brings, so the crystal may be unstable against one.", "The values with spin–orbit coupling rest on a further run, with no atom moved and the spins started along c. All the others leave it out.", "The hull is built from a list of measured and predicted phases of these elements, in the same method. Most of those were relaxed by a learned potential and then loosely by DFT, which in a few left the potential's cell as it was.", "In our tests the cohesive energies of 22 transition metals missed by 0.4 eV per atom on average, and a compound carries its elements' errors in proportion.", "The states at the Fermi level are averaged over about 0.1 eV.", "A label such as Hf1 counts that element's sites, in the structure's order.", "The formation energy is relative to hcp Hf, ferromagnetic bcc Fe and black P (measured enthalpies usually start from red P or else from white P, which lies higher).", "Our list of phases has no other structure of this formula, so none was compared.", "r²SCAN puts the magnetic metals Cr, Fe and Co too low in energy beside many of their compounds, so one that has been made can seem unstable, most of all where that element is among its competing phases. In our tests, the formation energies of CoSb, Co₂P, Zr₂Co, HfCo₂, FeGe, FeSi and Cr₃Si lay about 0.1 to 0.2 eV per atom above measured ones, but those of Pt's alloys with Cr or Fe (CrPt₃, FePt, FePt₃ and Fe₃Pt) lay about as far below.", "r²SCAN can give a metal moments that are too large, or that the real one lacks, and can choose the wrong order."], "caution": "Some of these results are doubtful; see the notes after them.", "structure": {"cell": {"a": 7.294, "c": 3.504}, "sites": [["Hf", "3f", 0.4131, 0, 0], ["Hf", "3g", 0.7492, 0, 0.5], ["Fe", "1a", 0, 0, 0], ["P", "2d", "1/3", "2/3", 0.5]], "relaxed_in": "r²SCAN", "before_relaxation": {"source": "a calculated one from the Alexandria database", "space_group": "P-62m", "cell": {"a": 7.323, "c": 3.485}, "sites": [["Hf", "3f", 0.4131, 0, 0], ["Hf", "3g", 0.7491, 0, 0.5], ["Fe", "1a", 0, 0, 0], ["P", "2d", "1/3", "2/3", 0.5]]}}, "values": {"formation_energy_eV_per_atom": -0.713, "energy_above_hull_meV_per_atom": 85, "cohesive_energy_eV_per_atom": 6.23, "band_gap_eV": 0.0, "states_at_fermi_level_per_eV_per_atom": 0.63, "unenhanced_sommerfeld_coefficient_mJ_per_K2_per_mol_of_atoms": 1.49, "density_g_per_cm3": 12.23, "volume_Å3_per_atom": 17.94, "magnetic_order": "antiferromagnetic", "kind_of_order_is_decided_in_this_method": true, "net_moment_μB_per_formula_unit": 0.0, "formation_energy_with_spin_orbit_eV_per_atom": -0.718, "band_gap_with_spin_orbit_eV": 0.0, "states_at_fermi_level_with_spin_orbit_per_eV_per_atom": 0.65, "dimensions_of_bonding": 3, "is_polar": false, "nearest_neighbours_Å": {"Hf–Fe": 2.53, "Hf–P": 2.78}, "neighbours": {"Hf1": "4 P at 2.81 Å, 8 Hf (2 at 3.01, 4 at 3.16 and 2 at 3.50 Å) and 1 Fe at 3.01 Å", "Hf2": "2 Fe at 2.53 Å, 2 P at 2.78 Å and 10 Hf at 3.01 to 3.50 Å", "Fe": "9 Hf (6 at 2.53 and 3 at 3.01 Å)", "P": "9 Hf (3 at 2.78 and 6 at 2.81 Å)"}, "shortest_distances_of_other_pairs_Å": {"Fe–Fe": 3.5}, "lowest_mixture_of_other_formulas": [{"formula": "Hf3P", "space_group": "P4_2/n", "share_of_atoms": 0.667, "formation_energy_eV_per_atom": -0.86, "structure_is_from": "the Materials Project"}, {"formula": "HfFe2", "space_group": "Fd-3m", "share_of_atoms": 0.167, "formation_energy_eV_per_atom": -0.256, "structure_is_from": "the Materials Project"}, {"formula": "Hf2P", "space_group": "Pnnm", "share_of_atoms": 0.167, "formation_energy_eV_per_atom": -1.096, "structure_is_from": "the Materials Project"}], "energy_above_that_mixture_meV_per_atom": 85}, "notes_on_the_results": {"notes": ["Through its 4 P, Hf1 shares edges with 8 Hf, and corners with 16 Hf (Hf–P–Hf 69 to 141°). Through its 2 P, Hf2 shares edges with 2 Hf, and corners with 12 Hf (Hf–P–Hf 69 to 141°). That count leaves out Fe.", "The relaxed crystal is itself among the listed phases, one built by analogy with a form of Hf₆FeSb₂.", "In its magnetic order, a distortion shifts atoms by up to 0.04 Å, which is averaged out in the structure that is given."]}, "run_times": {"relaxation_and_ground_state": ["The learned potential PET-OMat, first guess at the structure, which DFT may not use (9 atoms): 9 s on 4 vCPUs (Intel Xeon).", "r²SCAN single point, 12 runs: from 11 s (9 atoms, 250 k-points, light settings) to 91 s (9 atoms, 686 k-points, spin-polarised) on 4 vCPUs, summing to 9.0 min.", "r²SCAN single point, 8 runs (spin-polarised): from 22 s (18 atoms, 180 k-points, light settings) to 3.0 min (36 atoms, 144 k-points, light settings) on 16 vCPUs (AMD EPYC), summing to 8.8 min.", "r²SCAN relaxation, 3 runs (spin-polarised): from 26 s (9 atoms, 297 k-points, 6 steps) to 2.8 min (18 atoms, 336 k-points, 4 steps) on 16 vCPUs (AMD EPYC), summing to 4.8 min.", "r²SCAN single point with band energies (18 atoms, 336 k-points, bands at 150 k-points, spin-polarised): 2.3 min on 16 vCPUs (AMD EPYC).", "r²SCAN single point with density of states (18 atoms, 64 k-points, 512-point k-mesh for the density of states, spin-polarised): 53 s on 16 vCPUs (AMD EPYC).", "r²SCAN+SOC single point with density of states (18 atoms, 64 k-points, 512-point k-mesh for the density of states): 2.7 min on 16 vCPUs (AMD EPYC).", "Together these used 5.8 vCPU-hours."]}}